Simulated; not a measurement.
{"formula": "Ho2Zn17", "space_group": "R-3m", "property": "surface energy and work function", "of": {"face": "(0 0 0 1)", "terminations": ["3 Zn, with 3 Zn at 0.18 Å and 3 Zn at 0.36 Å beneath it as cut", "Zn, with Ho2Zn6 at 1.29 Å beneath it as cut"]}, "method": {"name": "r²SCAN on a slab", "program": "our DFT code", "known_error": "In our r²SCAN tests, work functions were 0.2 eV too low on average and up to 0.7 (37 faces of 16 crystals), and five elements' mean surface energies within 21% of measurement; compounds' are untested."}, "notes": ["The surface stress is rough: in our test on one face of a metal, it went from 0.8 to 1.9 N/m with the mesh and the thickness.", "The cut breaks 35.6 Zn–Zn (2.54 to 2.82 Å) and 20.7 Ho–Zn (3.05 to 3.39 Å) bonds per nm², for the two new faces together.", "The slab's two sides differ, so its energy and stress are their means, and any pair of numbers is in the order of the terminations.", "The slab is bare and stoichiometric. A learned potential (PET-OMat) chose its cut and starting positions, from which r²SCAN relaxed it, with its middle held. A reconstruction may have been missed, and no other thickness was tried.", "The remaining notes are on the crystal's structure and ground state.", "Ho is calculated as trivalent, with its 4f electrons held in the core, so their moment and levels are left out. Its PAW file is pslibrary's, regenerated with an added f projector that was set by agreement with VASP."], "caution": "Some of these results are doubtful; see the notes after them.", "values": {"mean_surface_energy_J_per_m2": 1.27, "work_function_eV": [4.45, 4.06], "mean_tensile_surface_stress_averaged_over_directions_N_per_m": 1.8, "outer_atoms_move_out_from_slab_middle_A": [{"Zn": -0.08}, {"Zn": -0.33}]}, "structure": {"cell": {"a": 8.827, "c": 12.944}, "sites": [["Ho", "6c", 0, 0, 0.335], ["Zn", "6c", 0, 0, 0.0994], ["Zn", "9d", 0.5, 0, 0.5], ["Zn", "18f", 0.2967, 0, 0], ["Zn", "18h", 0.1622, 0.8378, 0.4862]], "relaxed_in": "r²SCAN", "starting_structure": "a measured one from the Crystallography Open Database", "slab": {"atoms": 57, "thickness_A": 12.9, "surface_cell": {"a": 8.83, "b": 8.83, "gamma": 120.0}}}, "ground_state": {"method": "r²SCAN", "program": "our DFT code", "energy_above_hull_meV_per_atom": 0, "magnetic_order_without_4f_moments": "none"}, "notes_on_the_results": {"notes": ["Relaxing moves Zn atoms by up to 1.3 Å, so the values are of a face that has rearranged, and may no longer end as it was cut.", "Another cut of this face gives 1.18 J/m², as the mean of its two sides."]}, "run_times": {"this_property": ["The learned potential PET-OMat, first guess at the structure, which DFT may not use (19 atoms): 12 s on 4 vCPUs (AMD EPYC).", "The learned potential PET-OMat, screening and relaxations of candidate slabs, 3 runs (at most 112 atoms): from 38 s (1 face) to 5.3 min (12 faces) on 16 vCPUs, summing to 8.1 min.", "Our DFT code, r²SCAN relaxation in a fixed cell, 7 runs (cell with vacuum): from 1.8 min (38 atoms, 36 k-points, 5 steps) to 4.4 min (57 atoms, 30 k-points, 5 steps) on 16 vCPUs (Intel Xeon), summing to 19 min.", "Our DFT code, r²SCAN single point, 11 runs: from 83 s (57 atoms, 49 k-points, cell with vacuum) to 6.1 min (76 atoms, 45 k-points, cell with vacuum) on 16 vCPUs (Intel Xeon), summing to 31 min.", "Together these used 15 vCPU-hours.", "These runs were for 7 cuts of its faces together."]}}